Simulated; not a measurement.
{"material": "amorphous La₀.₇Zr₀.₃O₁.₆₅ on Si₃Ge", "family": "amorphous insulators on silicon, germanium and other cubic channels", "design": {"channel": "Si3Ge", "host": "La", "guest": "Zr", "share": 0.3, "nitrogen": 0}, "what": "one periodic stack of amorphous La₀.₇Zr₀.₃O₁.₆₅ and Si₃Ge(001), with two interfaces", "formula": "La28Zr12Ge24O82Si64", "method": "A stack is periodic, with two abrupt interfaces on Si₃Ge(001), and has no native oxide, interlayer, hydrogen or fixed charge. The insulator has just enough extra anions to take the electrons of the faces' cut bonds. The channel is an unstrained, ordered cell of eight atoms, and not a random alloy. The insulator was melted and quenched between the faces by the learned potential PET-MAD, with every mass set to 25 u, under restraints that keep the channel whole, its back bonds free of anions, the anions apart and the film unpolarised. Then r²SCAN relaxed it for up to about eight steps at one k-point, with the channel's inner planes held, and lined up the two sides by the potentials at their atoms. The insulator's edges are medians over 6 cells of the glass alone, which PET-MAD quenched and r²SCAN relaxed. They are from PBE0 with 1/ε∞ of exact exchange, in one snapshot of PET-MAD's zero-point and 300 K vibrations. The channel's edges are HSE06's at r²SCAN's lattice, with the valence edge raised as spin–orbit coupling raises r²SCAN's. The code is our DFT code, but for the channel's lattice and spin–orbit shift and the glass's ε∞, which are VASP's.", "check_against_measurements": {"summary": "This method failed its check, against internal photoemission from one group on 12 channels and photoemission from seven groups on silicon. Between channels, a change in the insulator's conduction edge over the channel's valence edge was 0.68 eV off (root mean square), where 0.5 was allowed and predicting no change gives 0.70. A change of insulator was 0.69 eV off for electrons, against 0.64, and 0.87 for holes, against 0.92. Without silica, both were about twice as far off as predicting no change. Against internal photoemission, the conduction edges of insulators other than silica lay 0.5 eV too low on silicon, on average, and 0.5 eV too high on germanium. Barriers for holes were 0.7 eV too high on average, and Al₂O₃'s and HfO₂'s on silicon 0.9 to 2.3 eV too high. Nine of the alloy channels weren't compared, SiGe among them. The channel's gap, which the barrier for electrons subtracts, is unchecked, as are the density, the permittivity and the bonds.", "properties": {}}, "caveats": ["The potential feels no long-range field, and it sets where the ions near the interface end up, and so the interface's dipole. Melting eight pairs again in r²SCAN moved their mean barriers by up to 0.7 eV, and the standard errors leave that out.", "A stack has a gap if r²SCAN gives it over 0.3 eV at its one k-point. The others are averaged in, and the mean is unsound if they are the majority.", "By our own rule, a cell is partly crystallised if its cations' strongest Bragg peak is over half a perfect crystal's. Glassy ones have 0.15 to 0.4 of it, and some lie between.", "The hybrid's gaps of these glasses can miss those of real films by about 2 eV either way. Silica's is 9.9 eV against a measured 8.9 (Afanas'ev and Stesmans, 2000)."], "against_photoemission": "This very pair wasn't compared. In the check's AlLaO₃ on Si, the insulator's conduction edge over the channel's valence edge is within 0.1 eV of one group's measured value, and the barrier for holes is 0.36 eV above what follows from that group's gap of the insulator. In the check's LaLuO₃ on Si, the insulator's conduction edge over the channel's valence edge is 0.12 eV below one group's measured value, and the barrier for holes is 0.21 eV above what follows from that group's gap of the insulator. In the check's LaScO₃ on Si, the insulator's conduction edge over the channel's valence edge is 0.18 eV below one group's measured value, and the barrier for holes is within 0.1 eV of what follows from that group's gap of the insulator. This design may miss by another amount.", "this_stack": {"electron_barrier_ev": 1.776, "hole_barrier_ev": 2.778, "r2scan_gap_at_one_k_point_ev": 1.085}, "mean_of_all_stacks": {"electron_barrier_ev": 2.028, "hole_barrier_ev": 2.525, "percent_with_a_gap": 90.0}, "partly_crystallised": false, "strongest_bragg_peak_of_the_cations": 0.362, "mean_atom_of_the_channel_faces": {"bonds_to_insulator_anions": 2.062, "bonds_to_insulator_cations": 0.0, "bonds_along_the_face": 0.0, "share_with_under_four_bonds": 0.0}, "largest_force_left_ev_angstrom": 0.066, "quench_ps": 13.8, "structure_from_learned_potential": {"lattice_angstrom": [[10.99, 0.0, 0.0], [0.0, 10.99, 0.0], [0.0, 0.0, 31.037]], "sites_fractional": [["Si", 0.9769, 0.9813, 0.4431], ["Si", 0.2703, 0.27, 0.4475], ["Si", 0.0196, 0.5219, 0.4455], ["Si", 0.2194, 0.7314, 0.4423], ["Si", 0.5178, 0.0239, 0.447], ["Si", 0.7286, 0.2229, 0.4409], ["Si", 0.4746, 0.4812, 0.4413], ["Si", 0.7777, 0.7707, 0.4465], ["Ge", 0.1234, 0.3727, 0.4024], ["Si", 0.3759, 0.1282, 0.4023], ["Ge", 0.1142, 0.8709, 0.3982], ["Si", 0.3686, 0.6264, 0.3995], ["Ge", 0.6201, 0.3709, 0.3993], ["Si", 0.8729, 0.121, 0.3984], ["Ge", 0.6227, 0.8721, 0.4031], ["Si", 0.8804, 0.6299, 0.4008], ["Si", 0.9985, 0.2489, 0.3557], ["Ge", 0.2503, 0.0005, 0.3563], ["Si", 0.9964, 0.7472, 0.3527], ["Ge", 0.2477, 0.4976, 0.3542], ["Si", 0.4959, 0.2468, 0.3541], ["Ge", 0.7468, 0.9971, 0.354], ["Si", 0.4979, 0.7492, 0.3559], ["Ge", 0.7519, 0.5022, 0.356], ["Si", 0.1236, 0.1264, 0.3098], ["Si", 0.3764, 0.3736, 0.3098], ["Si", 0.1236, 0.6264, 0.3098], ["Si", 0.3764, 0.8736, 0.3098], ["Si", 0.6236, 0.1264, 0.3098], ["Si", 0.8764, 0.3736, 0.3098], ["Si", 0.6236, 0.6264, 0.3098], ["Si", 0.8764, 0.8736, 0.3098], ["Si", 0.9986, 0.0014, 0.2665], ["Si", 0.2514, 0.2486, 0.2665], ["Si", 0.9986, 0.5014, 0.2665], ["Si", 0.2514, 0.7486, 0.2665], ["Si", 0.4986, 0.0014, 0.2665], ["Si", 0.7514, 0.2486, 0.2665], ["Si", 0.4986, 0.5014, 0.2665], ["Si", 0.7514, 0.7486, 0.2665], ["Ge", 0.1236, 0.3736, 0.2223], ["Si", 0.3764, 0.1264, 0.2223], ["Ge", 0.1236, 0.8736, 0.2223], ["Si", 0.3764, 0.6264, 0.2223], ["Ge", 0.6236, 0.3736, 0.2223], ["Si", 0.8764, 0.1264, 0.2223], ["Ge", 0.6236, 0.8736, 0.2223], ["Si", 0.8764, 0.6264, 0.2223], ["Si", 0.9986, 0.2486, 0.177], ["Ge", 0.2514, 0.0014, 0.177], ["Si", 0.9986, 0.7486, 0.177], ["Ge", 0.2514, 0.5014, 0.177], ["Si", 0.4986, 0.2486, 0.177], ["Ge", 0.7514, 0.0014, 0.177], ["Si", 0.4986, 0.7486, 0.177], ["Ge", 0.7514, 0.5014, 0.177], ["Si", 0.1236, 0.1264, 0.1328], ["Si", 0.3764, 0.3736, 0.1328], ["Si", 0.1236, 0.6264, 0.1328], ["Si", 0.3764, 0.8736, 0.1328], ["Si", 0.6236, 0.1264, 0.1328], ["Si", 0.8764, 0.3736, 0.1328], ["Si", 0.6236, 0.6264, 0.1328], ["Si", 0.8764, 0.8736, 0.1328], ["Si", 0.9933, 0.0068, 0.0897], ["Si", 0.2455, 0.2535, 0.0855], ["Si", 0.0003, 0.4988, 0.0845], ["Si", 0.2524, 0.7487, 0.092], ["Si", 0.4998, 0.0013, 0.0909], ["Si", 0.7556, 0.2487, 0.0901], ["Si", 0.5017, 0.5022, 0.088], ["Si", 0.755, 0.7462, 0.0873], ["Ge", 0.1089, 0.3625, 0.0327], ["Si", 0.39, 0.1365, 0.0467], ["Ge", 0.128, 0.8775, 0.0501], ["Si", 0.3757, 0.6327, 0.0466], ["Ge", 0.6405, 0.3829, 0.044], ["Si", 0.8972, 0.1519, 0.0455], ["Ge", 0.6238, 0.8758, 0.0461], ["Si", 0.8892, 0.6357, 0.0384], ["Si", 0.0114, 0.3068, 0.9598], ["Ge", 0.2744, 0.9898, 0.0073], ["Si", 0.0363, 0.7566, 0.9973], ["Ge", 0.236, 0.5291, 0.9982], ["Si", 0.5315, 0.2427, 0.0025], ["Ge", 0.7429, 0.0339, 0.0097], ["Si", 0.48, 0.7703, 0.0021], ["Ge", 0.7837, 0.4898, 0.9903], ["La", 0.7801, 0.7816, 0.9311], ["Zr", 0.3882, 0.7186, 0.6001], ["O", 0.1802, 0.1205, 0.6683], ["O", 0.0487, 0.0492, 0.4814], ["La", 0.8027, 0.4674, 0.8642], ["Zr", 0.5561, 0.7642, 0.7058], ["O", 0.1006, 0.3643, 0.9236], ["O", 0.4062, 0.5047, 0.6117], ["O", 0.1506, 0.8766, 0.879], ["La", 0.3963, 0.5664, 0.8141], ["O", 0.147, 0.1317, 0.8762], ["La", 0.7708, 0.1597, 0.9131], ["O", 0.8944, 0.5858, 0.5634], ["O", 0.3781, 0.3817, 0.8717], ["O", 0.4845, 0.9257, 0.6854], ["O", 0.4693, 0.974, 0.4931], ["O", 0.407, 0.1439, 0.789], ["O", 0.302, 0.5104, 0.9471], ["Zr", 0.1629, 0.268, 0.6225], ["O", 0.2309, 0.2293, 0.4957], ["La", 0.233, 0.996, 0.5244], ["O", 0.3991, 0.0863, 0.8831], ["O", 0.9703, 0.675, 0.7331], ["O", 0.866, 0.0798, 0.5588], ["O", 0.7981, 0.9456, 0.6519], ["O", 0.5731, 0.3579, 0.5533], ["O", 0.4838, 0.1565, 0.7064], ["O", 0.6228, 0.8451, 0.8882], ["O", 0.4404, 0.9008, 0.8065], ["La", 0.1438, 0.635, 0.8927], ["O", 0.4402, 0.6893, 0.6638], ["O", 0.6926, 0.0985, 0.8471], ["O", 0.8317, 0.8168, 0.8], ["O", 0.7233, 0.3179, 0.7951], ["O", 0.8299, 0.3298, 0.5652], ["La", 0.6956, 0.0991, 0.6826], ["O", 0.7484, 0.3298, 0.6938], ["O", 0.532, 0.6668, 0.7591], ["O", 0.9996, 0.8457, 0.9577], ["O", 0.9734, 0.5123, 0.6654], ["Zr", 0.0642, 0.0073, 0.9166], ["O", 0.3574, 0.6761, 0.878], ["O", 0.7814, 0.276, 0.4858], ["La", 0.6296, 0.7967, 0.8173], ["O", 0.5992, 0.1537, 0.6206], ["O", 0.3835, 0.8773, 0.9844], ["La", 0.3718, 0.4112, 0.5449], ["O", 0.12, 0.131, 0.5766], ["O", 0.3387, 0.2507, 0.6002], ["O", 0.0512, 0.8885, 0.6904], ["O", 0.1979, 0.6073, 0.7163], ["Zr", 0.0801, 0.5687, 0.7738], ["La", 0.6476, 0.4591, 0.7506], ["La", 0.997, 0.2349, 0.5239], ["O", 0.0934, 0.8723, 0.5557], ["O", 0.6414, 0.922, 0.7453], ["La", 0.3309, 0.2936, 0.7403], ["O", 0.227, 0.4573, 0.7876], ["O", 0.2194, 0.0395, 0.9565], ["O", 0.6274, 0.1223, 0.4603], ["O", 0.3716, 0.3806, 0.4585], ["Zr", 0.4603, 0.006, 0.7496], ["O", 0.6321, 0.1446, 0.9838], ["O", 0.7323, 0.5603, 0.9414], ["La", 0.3893, 0.0616, 0.6391], ["O", 0.0237, 0.5057, 0.8388], ["O", 0.479, 0.3927, 0.7834], ["Zr", 0.3212, 0.5324, 0.6716], ["O", 0.7337, 0.511, 0.6192], ["O", 0.1222, 0.6271, 0.4631], ["O", 0.0317, 0.9621, 0.7831], ["O", 0.9584, 0.4591, 0.4868], ["O", 0.2254, 0.3754, 0.6732], ["O", 0.9686, 0.7502, 0.6226], ["La", 0.4918, 0.7492, 0.5018], ["La", 0.8609, 0.8529, 0.7263], ["O", 0.2789, 0.9797, 0.7399], ["Zr", 0.0621, 0.6792, 0.6746], ["La", 0.0938, 0.6724, 0.5571], ["La", 0.7577, 0.7178, 0.6118], ["O", 0.4676, 0.314, 0.9632], ["O", 0.6222, 0.574, 0.8401], ["La", 0.1056, 0.3177, 0.8356], ["O", 0.8749, 0.8796, 0.4598], ["O", 0.9207, 0.141, 0.7213], ["La", 0.5767, 0.3792, 0.6321], ["O", 0.9813, 0.4102, 0.7567], ["O", 0.278, 0.8089, 0.4812], ["Zr", 0.9275, 0.3239, 0.7035], ["O", 0.9836, 0.1646, 0.9477], ["O", 0.526, 0.5338, 0.4869], ["O", 0.1184, 0.7125, 0.814], ["O", 0.9744, 0.277, 0.6422], ["La", 0.4254, 0.8768, 0.9042], ["O", 0.9055, 0.2678, 0.8576], ["O", 0.7181, 0.7078, 0.4887], ["La", 0.7447, 0.4822, 0.5172], ["La", 0.2989, 0.2398, 0.9238], ["Zr", 0.9146, 0.4425, 0.6069], ["La", 0.6851, 0.159, 0.5493], ["La", 0.989, 0.9797, 0.6121], ["O", 0.3271, 0.6414, 0.5447], ["La", 0.5045, 0.5093, 0.9203], ["O", 0.8777, 0.3746, 0.9615], ["O", 0.5579, 0.7294, 0.5732], ["O", 0.0923, 0.4011, 0.5796], ["Zr", 0.1112, 0.0421, 0.7262], ["O", 0.6583, 0.3405, 0.8941], ["O", 0.1537, 0.1819, 0.7724], ["La", 0.2521, 0.0152, 0.8226], ["O", 0.1258, 0.6502, 0.9765], ["O", 0.5311, 0.715, 0.9576], ["O", 0.4674, 0.4456, 0.6973], ["O", 0.9256, 0.7114, 0.8804], ["La", 0.8474, 0.1411, 0.8046], ["O", 0.779, 0.9784, 0.9576], ["O", 0.9231, 0.9823, 0.8745], ["O", 0.3509, 0.8968, 0.5885], ["La", 0.5347, 0.246, 0.8391], ["O", 0.2092, 0.6565, 0.6292], ["O", 0.7175, 0.7141, 0.687], ["Zr", 0.9843, 0.8366, 0.8348]]}, "structure_after_r2scan": {"lattice_angstrom": [[10.99, 0.0, 0.0], [0.0, 10.99, 0.0], [0.0, 0.0, 31.037]], "sites_fractional": [["Si", 0.9759, 0.9781, 0.4429], ["Si", 0.2698, 0.2684, 0.4464], ["Si", 0.0191, 0.5213, 0.4447], ["Si", 0.2203, 0.7285, 0.4421], ["Si", 0.5179, 0.0217, 0.4464], ["Si", 0.7288, 0.2209, 0.4398], ["Si", 0.4745, 0.4792, 0.4406], ["Si", 0.7761, 0.7694, 0.4456], ["Ge", 0.122, 0.3713, 0.4021], ["Si", 0.376, 0.1266, 0.4021], ["Ge", 0.1148, 0.869, 0.3983], ["Si", 0.3696, 0.6253, 0.3992], ["Ge", 0.6212, 0.3706, 0.3992], ["Si", 0.8739, 0.1198, 0.3981], ["Ge", 0.6219, 0.8709, 0.4026], ["Si", 0.8805, 0.63, 0.4003], ["Si", 0.9978, 0.248, 0.355], ["Ge", 0.2501, 0.9998, 0.3559], ["Si", 0.9965, 0.7472, 0.3522], ["Ge", 0.2475, 0.4968, 0.354], ["Si", 0.4961, 0.2465, 0.3539], ["Ge", 0.7467, 0.9969, 0.3538], ["Si", 0.4977, 0.7485, 0.3553], ["Ge", 0.7522, 0.5022, 0.3555], ["Si", 0.1236, 0.1264, 0.3098], ["Si", 0.3764, 0.3736, 0.3098], ["Si", 0.1236, 0.6264, 0.3098], ["Si", 0.3764, 0.8736, 0.3098], ["Si", 0.6236, 0.1264, 0.3098], ["Si", 0.8764, 0.3736, 0.3098], ["Si", 0.6236, 0.6264, 0.3098], ["Si", 0.8764, 0.8736, 0.3098], ["Si", 0.9986, 0.0014, 0.2665], ["Si", 0.2514, 0.2486, 0.2665], ["Si", 0.9986, 0.5014, 0.2665], ["Si", 0.2514, 0.7486, 0.2665], ["Si", 0.4986, 0.0014, 0.2665], ["Si", 0.7514, 0.2486, 0.2665], ["Si", 0.4986, 0.5014, 0.2665], ["Si", 0.7514, 0.7486, 0.2665], ["Ge", 0.1236, 0.3736, 0.2223], ["Si", 0.3764, 0.1264, 0.2223], ["Ge", 0.1236, 0.8736, 0.2223], ["Si", 0.3764, 0.6264, 0.2223], ["Ge", 0.6236, 0.3736, 0.2223], ["Si", 0.8764, 0.1264, 0.2223], ["Ge", 0.6236, 0.8736, 0.2223], ["Si", 0.8764, 0.6264, 0.2223], ["Si", 0.9986, 0.2486, 0.177], ["Ge", 0.2514, 0.0014, 0.177], ["Si", 0.9986, 0.7486, 0.177], ["Ge", 0.2514, 0.5014, 0.177], ["Si", 0.4986, 0.2486, 0.177], ["Ge", 0.7514, 0.0014, 0.177], ["Si", 0.4986, 0.7486, 0.177], ["Ge", 0.7514, 0.5014, 0.177], ["Si", 0.1236, 0.1264, 0.1328], ["Si", 0.3764, 0.3736, 0.1328], ["Si", 0.1236, 0.6264, 0.1328], ["Si", 0.3764, 0.8736, 0.1328], ["Si", 0.6236, 0.1264, 0.1328], ["Si", 0.8764, 0.3736, 0.1328], ["Si", 0.6236, 0.6264, 0.1328], ["Si", 0.8764, 0.8736, 0.1328], ["Si", 0.9927, 0.0066, 0.0902], ["Si", 0.2463, 0.2524, 0.0858], ["Si", 0.0015, 0.4967, 0.0849], ["Si", 0.2526, 0.7486, 0.0922], ["Si", 0.5006, 0.0002, 0.091], ["Si", 0.7565, 0.2471, 0.0904], ["Si", 0.5029, 0.5011, 0.0884], ["Si", 0.7539, 0.7463, 0.0876], ["Ge", 0.1104, 0.3606, 0.0331], ["Si", 0.3902, 0.1353, 0.0468], ["Ge", 0.1269, 0.8772, 0.0505], ["Si", 0.377, 0.6314, 0.0474], ["Ge", 0.6401, 0.3805, 0.0445], ["Si", 0.8974, 0.1505, 0.0452], ["Ge", 0.6246, 0.8755, 0.0459], ["Si", 0.8885, 0.6343, 0.0396], ["Si", 0.0105, 0.3049, 0.9608], ["Ge", 0.2736, 0.9883, 0.0083], ["Si", 0.0364, 0.7526, 0.9987], ["Ge", 0.2384, 0.527, 0.9998], ["Si", 0.5338, 0.2402, 0.0023], ["Ge", 0.7447, 0.0327, 0.0099], ["Si", 0.4794, 0.7693, 0.0036], ["Ge", 0.7837, 0.4874, 0.992], ["La", 0.7746, 0.778, 0.9316], ["Zr", 0.3871, 0.713, 0.6003], ["O", 0.1774, 0.1145, 0.6687], ["O", 0.0477, 0.0447, 0.4816], ["La", 0.7984, 0.4604, 0.8617], ["Zr", 0.5491, 0.7568, 0.7068], ["O", 0.1001, 0.3629, 0.9247], ["O", 0.3991, 0.4956, 0.6107], ["O", 0.1474, 0.873, 0.8796], ["La", 0.3922, 0.5608, 0.8155], ["O", 0.1453, 0.1269, 0.8776], ["La", 0.7715, 0.1513, 0.9105], ["O", 0.8914, 0.5797, 0.5631], ["O", 0.3672, 0.375, 0.8704], ["O", 0.4591, 0.9098, 0.6874], ["O", 0.4723, 0.9733, 0.4933], ["O", 0.4047, 0.139, 0.7888], ["O", 0.3032, 0.5068, 0.9488], ["Zr", 0.1597, 0.2605, 0.6222], ["O", 0.2308, 0.2288, 0.495], ["La", 0.2326, 0.9907, 0.5249], ["O", 0.3989, 0.0825, 0.8836], ["O", 0.9675, 0.6674, 0.732], ["O", 0.8628, 0.0759, 0.5589], ["O", 0.7955, 0.9389, 0.6528], ["O", 0.568, 0.3496, 0.5521], ["O", 0.4861, 0.1447, 0.7062], ["O", 0.6181, 0.8499, 0.8892], ["O", 0.4362, 0.8958, 0.8066], ["La", 0.139, 0.6358, 0.8942], ["O", 0.4439, 0.6745, 0.6631], ["O", 0.6974, 0.1004, 0.8408], ["O", 0.8253, 0.7923, 0.8007], ["O", 0.7262, 0.3402, 0.7984], ["O", 0.8267, 0.3251, 0.5639], ["La", 0.6992, 0.0979, 0.6817], ["O", 0.7473, 0.3248, 0.6941], ["O", 0.53, 0.6571, 0.7601], ["O", 0.9994, 0.8384, 0.9581], ["O", 0.9709, 0.505, 0.6647], ["Zr", 0.0617, 0.0019, 0.9176], ["O", 0.3479, 0.6753, 0.8789], ["O", 0.783, 0.2715, 0.485], ["La", 0.6231, 0.7941, 0.8189], ["O", 0.5977, 0.1468, 0.6196], ["O", 0.3813, 0.8748, 0.986], ["La", 0.3664, 0.4047, 0.5436], ["O", 0.1186, 0.1236, 0.5762], ["O", 0.3355, 0.2439, 0.6001], ["O", 0.0485, 0.8806, 0.6911], ["O", 0.1965, 0.6038, 0.7156], ["Zr", 0.0763, 0.5645, 0.774], ["La", 0.64, 0.4557, 0.747], ["La", 0.9952, 0.23, 0.5234], ["O", 0.0928, 0.8656, 0.5554], ["O", 0.6335, 0.9141, 0.7439], ["La", 0.3259, 0.2876, 0.7408], ["O", 0.2237, 0.4527, 0.7868], ["O", 0.2184, 0.0349, 0.9571], ["O", 0.6275, 0.1207, 0.4589], ["O", 0.3701, 0.3797, 0.4572], ["Zr", 0.4531, 0.9981, 0.7493], ["O", 0.6336, 0.1412, 0.9839], ["O", 0.7284, 0.5574, 0.944], ["La", 0.389, 0.0561, 0.6388], ["O", 0.0235, 0.5039, 0.839], ["O", 0.4761, 0.3869, 0.7827], ["Zr", 0.3149, 0.5242, 0.6704], ["O", 0.7319, 0.5008, 0.6194], ["O", 0.1232, 0.6241, 0.4627], ["O", 0.0085, 0.9579, 0.7814], ["O", 0.9567, 0.4588, 0.486], ["O", 0.2162, 0.3689, 0.6736], ["O", 0.9676, 0.744, 0.6223], ["La", 0.4922, 0.7468, 0.5026], ["La", 0.8559, 0.8448, 0.7279], ["O", 0.2685, 0.9771, 0.7429], ["Zr", 0.0619, 0.6805, 0.675], ["La", 0.0926, 0.6663, 0.5572], ["La", 0.7542, 0.7086, 0.6136], ["O", 0.4695, 0.3094, 0.9627], ["O", 0.6022, 0.5755, 0.8486], ["La", 0.1115, 0.3185, 0.8388], ["O", 0.873, 0.878, 0.4597], ["O", 0.9228, 0.1429, 0.7197], ["La", 0.5707, 0.3719, 0.6303], ["O", 0.977, 0.407, 0.7566], ["O", 0.279, 0.806, 0.4811], ["Zr", 0.9287, 0.3293, 0.7013], ["O", 0.9826, 0.1632, 0.9479], ["O", 0.5253, 0.5316, 0.4863], ["O", 0.1093, 0.712, 0.8136], ["O", 0.9702, 0.2705, 0.6401], ["La", 0.4186, 0.8739, 0.9053], ["O", 0.9067, 0.2668, 0.8585], ["O", 0.716, 0.7051, 0.4876], ["La", 0.7438, 0.4789, 0.5159], ["La", 0.2986, 0.2354, 0.9249], ["Zr", 0.9124, 0.4357, 0.6057], ["La", 0.6815, 0.1545, 0.5478], ["La", 0.9847, 0.9736, 0.611], ["O", 0.3259, 0.6369, 0.5449], ["La", 0.5055, 0.5101, 0.9206], ["O", 0.8783, 0.3748, 0.9634], ["O", 0.5585, 0.7242, 0.5736], ["O", 0.0917, 0.3939, 0.5783], ["Zr", 0.1032, 0.038, 0.7265], ["O", 0.6588, 0.3328, 0.8943], ["O", 0.1448, 0.1747, 0.7752], ["La", 0.2485, 0.0128, 0.8234], ["O", 0.1266, 0.6463, 0.9786], ["O", 0.5302, 0.7144, 0.9588], ["O", 0.4594, 0.4331, 0.6961], ["O", 0.9207, 0.7082, 0.8817], ["La", 0.854, 0.155, 0.8009], ["O", 0.7839, 0.9756, 0.9583], ["O", 0.9198, 0.9765, 0.8758], ["O", 0.353, 0.8921, 0.5879], ["La", 0.5328, 0.2437, 0.8387], ["O", 0.209, 0.6546, 0.6292], ["O", 0.7113, 0.7057, 0.6885], ["Zr", 0.9752, 0.8318, 0.835]]}, "definitions": "The barrier for holes is the channel's valence edge less the insulator's, and that for electrons is the insulator's conduction edge less the channel's. By our own rule, the glass's valence edge passes over one filled level for every 20 anions, which in oxides usually puts it 0.2 to 0.7 eV under the highest, and with nitrogen can put it further. Its conduction edge passes over up to as many empty levels that are spread over fewer than ten atoms.", "run_times": ["r²SCAN and HSE06 on the channel's crystal in our DFT code (8 atoms): 120 s on 16 vCPUs (Intel Xeon).", "melt, quench and vibrations of the glass with PET-MAD, 6 runs (98 atoms): 1,840 to 1,894 s each on 4 vCPUs (AMD EPYC).", "r²SCAN relaxation of the glass in our DFT code, 6 runs (98 atoms): 285 to 915 s each on 16 vCPUs (AMD EPYC, Intel Xeon).", "levels of the glass in our DFT code, once with HSE06 and twice with dielectric-dependent PBE0, 6 runs (98 atoms): 290 to 583 s each on 16 vCPUs (AMD EPYC).", "melt and quench of the insulator on the channel with PET-MAD, 10 runs (210 atoms): 434 to 1,147 s each on 16 vCPUs (AMD EPYC, Intel Xeon).", "r²SCAN relaxation of the stack in our DFT code, 10 runs (210 atoms): 219 to 472 s each on 16 vCPUs (AMD EPYC, Intel Xeon)."]}